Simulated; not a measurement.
{"material": "amorphous Sb₃₇Ge₂₁Te₄₂", "family": "selector and phase-change alloys", "design": {"base": "Te", "second": "Ge", "second_percent": 21, "third": "Sb", "third_percent": 37, "fourth": null, "fourth_percent": 0}, "nominal_atomic_percent": {"Ge": 21.0, "Sb": 37.0, "Te": 42.0}, "method": "One cell of this glass, which learned potentials quenched from the melt and DFT then relaxed. One cell's values scatter about the glass's. The melts were cooled under a load, which was chosen to bring six trial glasses near their measured densities. So fast a quench leaves more disorder than a real glass has, and the composition may really crystallise or unmix. VASP then calculated the cells in r²SCAN+rVV10 at one k-point, without spin. A cell counts as relaxed if no force is over 0.15 eV/Å. A learned potential proposes how the ions follow a strain or a field, and directions in which it slides are pinned. That can leave one cell's modulus a fifth too high. The moduli are Voigt's averages, an upper bound. Neighbours are counted within 0.4 Å of the sum of their covalent radii but not across four-membered rings, and their means are over the atoms. The mean bond length averages each kind of bond's median. The formation energy is from the elements' crystals and molecules, whose runs had their own cutoff and k-meshes, with no correction. The electrons' responses are plain r²SCAN's. The spectrum is of independent electrons on a finer mesh, with the empty bands raised by HSE06's shift. Tauc's line is fitted where α is 100,000 to 400,000 per cm. The index is at 1550 nm, from that spectrum alone. The index leaves out the defects' absorption, below the Tauc gap or under 0.25 eV in r²SCAN. A nearly gapless cell's index can be a fifth from the others'.", "check_against_measurements": {"summary": "Against measurements on chalcogenide films and glasses, this method's mean error, and its root-mean-square error in a change, were: density 3% low and 4% (32 cases, and 1 with no value); Young's modulus 14% low and 20% (32 cases); index 7% high and 11% (18 cases); dielectric constant κ 4% high and 24% (8 cases, and 2 with no value); Tauc gap 22% low and 29% (27 cases). Over amorphous materials of all sorts, they were 1% high and 2% for 50 bond lengths, and 1% high and 13% for 53 coordination numbers. Between like materials the Tauc gap did no better than predicting no change. There were too few cases to judge dielectric constant κ. No formation energy or thermal conductivity was compared.", "properties": {"density": {"bar": "met", "least_change_taken_as_resolved": "10%"}, "Young's modulus": {"bar": "missed, with an error in a change of 20%, against a bar of 13% and 44% for predicting no change", "least_change_taken_as_resolved": "22%"}, "refractive index": {"bar": "missed, with an error in a change of 11%, against a bar of 3.5% and 22% for predicting no change", "least_change_taken_as_resolved": "13%"}, "mean bond length": {"bar": "missed, with an error in a change of 2.7% among films, against a bar of 2% and 22% for predicting no change", "least_change_taken_as_resolved": "4%"}, "mean coordination number": {"bar": "missed, with an error in a change of 13% (15% among films), against a bar of 10% and 69% for predicting no change", "least_change_taken_as_resolved": "17%"}}, "failed": {"Tauc gap, between like materials": "an error in a change of 29%, against a bar of 9% and 24% for predicting no change"}}, "atoms_in_the_cell": {"Ge": 21, "Sb": 38, "Te": 43}, "density_g_per_cm3": 5.848, "youngs_modulus_gpa": 25.529, "mean_coordination": 2.922, "mean_bond_length_angstrom": 2.792, "formation_energy_ev_per_atom": 0.06, "refractive_index": 5.447, "tauc_gap_ev": 0.398, "bulk_modulus_gpa": 23.938, "shear_modulus_gpa": 9.653, "hse06_gap_between_levels_at_gamma_ev": 0.59, "failures": ["It gave no response to a field. The electrons didn't reach self-consistency."], "structure_from_the_learned_potential": {"cubic_cell_side_angstrom": 14.726, "positions_angstrom": {"Ge": [[13.571, 14.043, 12.342], [3.729, 0.973, 1.589], [13.39, 3.037, 4.015], [4.293, 8.299, 6.738], [0.748, 10.444, 2.928], [12.5, 1.409, 13.074], [1.291, 1.826, 7.044], [7.084, 5.354, 4.042], [5.156, 6.458, 13.74], [7.117, 13.984, 3.373], [13.128, 3.477, 9.497], [14.311, 14.378, 10.017], [11.981, 12.142, 12.834], [1.659, 11.25, 13.107], [0.29, 1.904, 9.292], [10.124, 0.954, 13.036], [6.904, 14.645, 10.752], [2.434, 4.177, 4.349], [8.639, 3.281, 10.597], [5.382, 14.596, 12.777], [4.34, 0.54, 5.319]], "Sb": [[7.849, 11.346, 13.258], [4.596, 6.401, 8.677], [6.58, 12.116, 9.889], [12.703, 13.557, 1.515], [9.493, 10.179, 0.787], [12.356, 9.519, 8.496], [5.561, 8.553, 10.347], [14.418, 7.714, 12.189], [9.386, 1.891, 5.784], [8.218, 2.767, 13.228], [5.231, 10.449, 14.2], [7.032, 3.61, 6.078], [1.054, 14.566, 5.223], [1.565, 12.729, 9.466], [6.933, 4.494, 1.519], [1.225, 2.854, 13.117], [0.864, 12.035, 6.74], [3.509, 7.939, 2.552], [8.319, 9.097, 8.199], [7.32, 6.045, 7.807], [10.495, 7.403, 2.214], [10.391, 4.587, 1.698], [10.598, 5.636, 7.53], [5.002, 12.223, 7.451], [3.86, 13.007, 1.03], [12.666, 7.291, 4.212], [12.755, 11.79, 6.67], [11.042, 13.437, 3.943], [13.137, 5.096, 0.543], [0.606, 9.116, 8.38], [6.006, 9.328, 2.066], [2.67, 9.752, 4.755], [13.339, 5.932, 8.427], [12.392, 10.723, 0.388], [10.792, 11.383, 10.417], [10.59, 8.363, 6.52], [8.145, 5.891, 10.579], [3.752, 8.462, 12.679]], "Te": [[3.668, 2.928, 6.558], [4.178, 12.488, 11.799], [0.78, 13.021, 2.581], [5.741, 4.805, 11.779], [12.011, 7.026, 10.68], [4.092, 4.925, 0.884], [9.501, 14.292, 10.913], [14.709, 6.116, 2.655], [1.017, 13.836, 13.698], [9.276, 9.327, 11.741], [10.722, 2.506, 9.067], [1.403, 6.867, 9.951], [13.08, 1.887, 0.802], [14.285, 10.606, 11.448], [6.675, 2.099, 9.304], [6.843, 14.459, 6.155], [1.596, 2.165, 2.594], [12.172, 7.708, 14.324], [9.481, 0.987, 3.055], [3.553, 10.079, 8.963], [6.58, 13.786, 0.277], [2.289, 2.987, 10.529], [9.0, 11.937, 8.033], [1.387, 5.569, 13.871], [0.169, 4.045, 6.01], [3.468, 14.579, 8.515], [12.973, 10.099, 3.727], [1.264, 9.476, 0.533], [4.697, 6.306, 4.665], [7.308, 7.192, 0.375], [9.933, 4.977, 13.601], [4.281, 2.087, 13.908], [13.208, 3.748, 12.106], [8.951, 11.465, 3.239], [4.725, 12.093, 3.502], [1.018, 7.716, 5.936], [10.199, 13.638, 14.602], [12.178, 13.775, 8.678], [8.45, 7.55, 4.248], [6.495, 9.786, 6.158], [11.027, 4.251, 4.975], [13.049, 0.717, 5.376], [5.664, 1.816, 3.175]]}}, "structure_relaxed_by_dft": {"cubic_cell_side_angstrom": 14.895, "positions_angstrom": {"Ge": [[13.897, 14.108, 12.302], [3.554, 0.875, 1.563], [13.193, 3.198, 4.126], [4.374, 8.348, 6.763], [0.754, 10.625, 2.99], [12.698, 1.192, 13.204], [1.023, 1.969, 7.023], [7.099, 5.259, 4.237], [5.376, 6.469, 14.003], [6.941, 14.448, 3.397], [13.259, 3.497, 9.797], [14.473, 14.561, 9.938], [12.649, 11.935, 12.557], [2.011, 11.475, 13.176], [0.261, 1.956, 9.386], [10.27, 0.936, 13.222], [7.02, 14.778, 10.888], [2.257, 4.401, 4.461], [8.812, 3.38, 10.748], [5.237, 14.755, 12.731], [3.882, 0.521, 5.745]], "Sb": [[8.239, 11.858, 13.551], [4.621, 6.394, 8.726], [6.854, 12.312, 9.727], [12.415, 13.656, 1.448], [9.719, 10.308, 0.585], [12.614, 9.715, 8.657], [5.559, 8.504, 10.483], [14.712, 7.806, 12.399], [9.443, 2.002, 6.273], [8.397, 2.801, 13.353], [5.727, 10.287, 14.444], [6.989, 3.604, 6.425], [0.799, 0.027, 5.031], [1.511, 12.901, 9.189], [6.903, 4.22, 1.747], [1.452, 2.865, 13.273], [0.743, 12.357, 6.479], [3.529, 7.999, 2.565], [8.53, 9.515, 8.152], [7.371, 6.141, 7.924], [10.614, 7.429, 2.345], [10.763, 4.602, 1.725], [10.778, 5.819, 7.88], [5.117, 12.303, 7.392], [4.047, 12.409, 0.585], [12.84, 7.387, 4.299], [12.792, 11.943, 6.715], [10.952, 13.59, 4.017], [13.437, 5.188, 0.68], [0.788, 9.235, 8.447], [6.166, 9.217, 2.18], [2.768, 9.974, 4.726], [13.56, 5.943, 8.707], [12.582, 10.895, 0.228], [10.934, 11.502, 10.478], [10.82, 8.459, 6.675], [8.22, 5.998, 10.689], [3.914, 8.49, 12.973]], "Te": [[3.462, 3.051, 6.686], [4.301, 12.553, 11.587], [0.37, 13.163, 2.56], [5.912, 4.867, 11.979], [12.291, 7.113, 10.957], [4.174, 4.927, 0.927], [9.631, 14.376, 11.144], [0.053, 6.277, 2.754], [1.146, 13.984, 13.732], [9.478, 9.605, 12.113], [10.89, 2.405, 9.387], [1.537, 7.115, 10.199], [13.297, 1.438, 0.839], [14.789, 10.737, 11.505], [6.839, 2.132, 9.483], [6.529, 14.702, 6.146], [1.614, 2.513, 2.568], [12.391, 7.658, 14.555], [9.35, 1.152, 3.453], [3.697, 10.183, 9.133], [6.354, 14.079, 0.167], [2.362, 2.851, 10.621], [9.14, 12.278, 7.731], [1.729, 5.668, 13.698], [14.82, 4.201, 6.073], [3.594, 14.72, 8.466], [13.163, 10.154, 3.766], [1.575, 9.763, 0.641], [4.706, 6.316, 4.702], [7.476, 7.145, 0.563], [10.038, 5.045, 13.89], [4.3, 2.187, 14.016], [13.372, 3.642, 12.425], [9.153, 11.557, 3.13], [4.593, 12.181, 3.322], [1.129, 7.842, 6.041], [9.753, 14.28, 0.309], [12.275, 13.991, 8.684], [8.637, 7.382, 4.454], [6.614, 9.884, 6.133], [10.913, 4.31, 5.38], [12.965, 0.791, 5.3], [5.486, 1.94, 3.162]]}}, "run_times": ["melt and quench on a learned NEP in LAMMPS, and an anneal on PET-MAD-S 1.6, 6 runs (98 to 102 atoms): 804 to 1,618 s each on 4 vCPUs (AMD EPYC, Intel Xeon).", "r²SCAN+rVV10 relaxation in VASP, 6 runs (98 to 102 atoms): 771 to 1,585 s each on 16 vCPUs (AMD EPYC).", "r²SCAN response to a field in VASP (98 atoms): 3,416 s on 16 vCPUs (AMD EPYC).", "r²SCAN+rVV10 force constants in VASP (98 atoms): 512 s on 16 vCPUs (AMD EPYC).", "r²SCAN+rVV10 elastic constants in VASP, 6 runs (98 to 102 atoms): 996 to 1,717 s each on 16 vCPUs (AMD EPYC).", "HSE06 levels in VASP, 4 runs (98 to 102 atoms): 137 to 325 s each on 16 vCPUs (AMD EPYC, Intel Xeon).", "r²SCAN optical spectrum in VASP, 4 runs (98 to 102 atoms): 518 to 724 s each on 16 vCPUs (AMD EPYC).", "r²SCAN response to a field in VASP, with no result, 3 runs: 64 to 8,994 s each on 16 vCPUs (AMD EPYC, Intel Xeon)."]}